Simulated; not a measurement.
{"formula": "Ag2MoO5", "space_group": "C2/c", "property": "electric field gradients and quadrupole couplings", "method": {"name": "r²SCAN", "program": "dft", "known_error": "In our tests on 74 crystals, none a known magnet or with a U, 83 quadrupole couplings lay typically 10% from the measured ones, but small ones can be far off, and in four salts with nearly degenerate d orbitals Fe's Mössbauer splittings were mostly 1.6 to 3 times too large."}, "notes": ["The gradients are for atoms at rest. Vzz is the tensor's principal value of largest size. A coupling is the size of eQVzz/h, for the isotope's tabulated quadrupole moment Q (Stone, IAEA, INDC(NDS)-0833, 2021). A site's number counts its element's sites in the structure's order.", "The gradients are those of the magnetic state, whose order, uneven filling of the orbitals or slight distortion can give a site a gradient or an asymmetry that the structure's symmetry forbids. Where it makes a site's atoms differ, the largest is given. An NQR line leaves out the hyperfine field of that order, which would split it.", "The remaining notes are on the crystal's structure and ground state.", "Where the moments lie on non-metals, the gap in r²SCAN can be far narrower than a hybrid functional's.", "r²SCAN can choose the wrong magnetic order, or give one to a crystal that really has none."], "caution": "Some of these results are doubtful; see the notes after them.", "structure": {"cell": {"a": 14.33, "b": 7.657, "c": 10.264, "beta": 119.39}, "sites": [["Ag", "8f", 0.0379, 0.2105, 0.4875], ["Ag", "8f", 0.1309, 0.0749, 0.8263], ["Mo", "8f", 0.1708, 0.4498, 0.3023], ["O", "8f", 0.0096, 0.0512, 0.8808], ["O", "8f", 0.0712, 0.5677, 0.1496], ["O", "8f", 0.1141, 0.2723, 0.3498], ["O", "8f", 0.2308, 0.1372, 0.7377], ["O", "8f", 0.236, 0.4135, 0.9595]], "relaxed_in": "r²SCAN", "starting_structure": "a calculated one from the Alexandria database"}, "values": {"sites": {"Ag1": {"Vzz_1e21_V_per_m2": 3.48, "asymmetry": 0.34}, "Ag2": {"Vzz_1e21_V_per_m2": 5.5, "asymmetry": 0.4}, "Mo": {"Vzz_1e21_V_per_m2": -3.89, "asymmetry": 0.86, "isotope": "95Mo", "quadrupole_coupling_size_MHz": 2.07, "highest_NQR_line_MHz": 0.56}, "O1": {"Vzz_1e21_V_per_m2": 6.82, "asymmetry": 0.44, "Vzz_axis": "at 30° to its shortest bond (to Ag)", "isotope": "17O", "quadrupole_coupling_size_MHz": 4.22, "highest_NQR_line_MHz": 1.22}, "O2": {"Vzz_1e21_V_per_m2": 4.09, "asymmetry": 0.17, "Vzz_axis": "at 26° to its shortest bond (to Mo)", "isotope": "17O", "quadrupole_coupling_size_MHz": 2.53, "highest_NQR_line_MHz": 0.754}, "O3": {"Vzz_1e21_V_per_m2": 3.85, "asymmetry": 0.88, "Vzz_axis": "at 30° to its shortest bond (to Mo)", "isotope": "17O", "quadrupole_coupling_size_MHz": 2.38, "highest_NQR_line_MHz": 0.643}, "O4": {"Vzz_1e21_V_per_m2": 5.38, "asymmetry": 0.16, "Vzz_axis": "at 32° to its shortest bond (to Mo)", "isotope": "17O", "quadrupole_coupling_size_MHz": 3.33, "highest_NQR_line_MHz": 0.993}, "O5": {"Vzz_1e21_V_per_m2": 5.81, "asymmetry": 0.16, "Vzz_axis": "at 39° to its shortest bond (to Mo)", "isotope": "17O", "quadrupole_coupling_size_MHz": 3.6, "highest_NQR_line_MHz": 1.07}}}, "ground_state": {"method": "r²SCAN", "program": "dft", "energy_above_hull_meV_per_atom": 75, "magnetic_order": "antiferromagnetic"}, "notes_on_the_results": {"notes": ["By Löwdin's projections, O1's p orbital along the axis of Vzz holds 1.52 electrons, and the two across it 1.67 each on average; O4's p orbital along the axis of Vzz holds 1.54 electrons, and the two across it 1.67 each on average; O5's p orbital along the axis of Vzz holds 1.53 electrons, and the two across it 1.65 each on average. These counts move charge from anions to cations, so they compare only between sites with like neighbours, and to about 0.03 electron. In our tests an imbalance of under 0.2 electron followed the gradient poorly.", "Where the asymmetry is near 1, Vzz's sign and axis say little.", "The remaining notes are on the crystal's structure and ground state.", "The crystal's relaxation moved far from the starting structure."]}, "run_times": {"this_property": ["r²SCAN single point with electric field gradients (32 atoms, 100 k-points, spin-polarised): 2.8 min on 16 vCPUs (Intel Xeon).", "r²SCAN single point (32 atoms, 100 k-points, spin-polarised): 3.9 min on 16 vCPUs (Intel Xeon).", "Together these used 1.8 vCPU-hours."]}}